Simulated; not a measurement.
{"formula": "Ag3TeS3", "space_group": "P2_1/m", "property": "band gap", "method": {"name": "HSE06, without phonons or spin–orbit coupling, but for the values that name the coupling", "program": "dft", "known_error": "In our tests HSE06 closed several narrow gaps, of up to 0.3 eV, and an optical one of 0.75 eV. A zero can also be false where the real crystal has a lower symmetry."}, "notes": ["The calculation keeps the crystal's symmetry, so it could miss a gap that needs orbitals or charges to order, or atoms to pair."], "structure": {"cell": {"a": 8.118, "b": 4.85, "c": 8.375, "beta": 97.95}, "sites": [["Ag", "2e", 0.0534, 0.25, 0.1748], ["Ag", "2e", 0.1488, 0.25, 0.6069], ["Ag", "2e", 0.6688, 0.25, 0.1023], ["Te", "2e", 0.6152, 0.25, 0.6361], ["S", "2e", 0.3988, 0.25, 0.8183], ["S", "2e", 0.8446, 0.25, 0.8654], ["S", "2e", 0.8841, 0.25, 0.4142]], "relaxed_in": "r²SCAN", "starting_structure": "a calculated one from the Alexandria database"}, "values": {"band_gap_eV": 0.0, "band_gap_with_spin_orbit_eV": 0.0}, "ground_state": {"method": "r²SCAN", "program": "dft", "energy_above_hull_meV_per_atom": 87, "band_gap_eV": 0.0, "band_gap_with_spin_orbit_eV": 0.0, "magnetic_order": "none"}, "notes_on_the_results": {"notes": ["When HSE06 is made self-consistent with spin–orbit coupling, there is still no gap."]}, "run_times": {"this_property": ["HSE06 single point with band energies (14 atoms, 54 k-points, bands at 13 k-points): 58 s on 16 vCPUs (AMD EPYC).", "HSE06 single point (14 atoms, 54 k-points): 30 s on 16 vCPUs (AMD EPYC).", "r²SCAN+SOC single point with band energies (14 atoms, 80 k-points, with a search for the band edges over many further k-points): 35 s on 16 vCPUs (AMD EPYC).", "HSE06+SOC single point with band energies (14 atoms, 54 k-points, bands at 4 k-points): 8.2 min on 16 vCPUs (AMD EPYC).", "Together these used 2.7 vCPU-hours."]}}